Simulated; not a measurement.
{"formula": "SrMg2Br6", "space_group": "P-31m", "property": "effective masses", "method": {"name": "r²SCAN+rVV10 without spin–orbit coupling or phonons, as the bare bands' conductivity masses, averaged over each edge's carriers at 300 K", "program": "The DFT code and BoltzTraP2 26.3.1", "known_error": "We have no test on bands as narrow as its holes', whose masses depend strongly on the functional, and whose real carriers often hop as small polarons, while in our tests the electrons' masses of 12 semiconductors were 8% off HSE06's."}, "notes": ["A carrier's mass is the harmonic mean over directions.", "The distance to the next band is the least at one k-point, among the states within 0.1 eV of the edge.", "Coordinates of k are in the reciprocal axes of the conventional cell.", "The remaining notes are on the crystal's structure and ground state.", "The gap of a halide in r²SCAN+rVV10 is typically 25 to 35% too narrow, by our tests."], "caution": "Some of these results are doubtful; see the notes after them.", "values": {"electron_mass_mₑ": 0.31, "electron_density_of_states_mass_mₑ": 0.3, "effective_density_of_conduction_states_at_300_K_per_cm3": 4.2e+18, "conduction_bottom_at": "Γ", "distance_to_the_next_conduction_band_eV": 1.01, "hole_mass_mₑ": 3.1, "hole_masses_by_direction_mₑ": {"in the ab plane": 15, "along c": 1.2}, "hole_density_of_states_mass_mₑ": 10, "effective_density_of_valence_states_at_300_K_per_cm3": 8.4e+20, "valence_top_at": "near k = (0.17, 0.11, 0)", "distance_to_the_next_valence_band_eV": 0.0}, "structure": {"cell": {"a": 6.856, "c": 6.55}, "sites": [["Sr", "1a", 0, 0, 0], ["Mg", "2d", "1/3", "2/3", 0.5], ["Br", "6k", 0.3627, 0, 0.2683]], "relaxed_in": "r²SCAN+rVV10", "starting_structure": "a calculated one from the Alexandria database"}, "ground_state": {"method": "r²SCAN+rVV10", "program": "dft", "energy_above_hull_meV_per_atom": 33, "magnetic_order": "none"}, "notes_on_the_results": {"notes": ["With spin–orbit coupling the valence top is at Γ, so the holes' masses may differ from these."]}, "run_times": {"this_property": ["r²SCAN+rVV10 single point with band energies, 3 runs (9 atoms, 4×4×4 k-mesh): from 6 s (bands at 5 k-points) to 12 s (bands at 37 k-points) on 4 vCPUs (Intel Xeon), summing to 24 s.", "r²SCAN+rVV10 single point with band energies, 4 runs (9 atoms, 4×4×4 k-mesh): from 7 s (bands at 210 k-points) to 11 s (bands at 320 k-points) on 16 vCPUs (Intel Xeon), summing to 36 s.", "BoltzTraP2, band interpolation and Boltzmann transport (9 atoms, 7 bands, 481 irreducible k-points): 25 s on 4 vCPUs (AMD EPYC).", "Together these used 13 vCPU-minutes."]}}